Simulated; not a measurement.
{"formula": "KLiMoO4·H2O", "space_group": "Pbca", "property": "orbital make-up of the electronic states", "method": {"name": "r²SCAN, with Löwdin's projections of the states", "program": "our DFT code", "known_error": "In our tests on 61 crystals, our DFT code and VASP agreed within 0.05 eV on a centre and 1 point on a share nine times in ten, but another choice of orbitals often changes a share by 10 to 60% of itself, and typically moves a centre by 0.1 eV, or by 0.3 for an early metal's d and 0.7 for a metal's p."}, "notes": ["Our DFT code projects the states on free atoms' orbitals, made orthogonal by Löwdin's method, and our own script averages over energy, so counts and shares are approximate.", "A shell's centre is the mean energy of the middle 80% of its filled states, over all its element's atoms, and its marks are the means around their 10% and 90% points. Its count includes its share of the bonds, so a formally empty shell has one too.", "What a shell has below the lowest energy that is counted, as in the 2s bands of N, O and F, is left out, so its count can be short.", "Energies are from the valence-band top, and states are counted down to −12 eV, or −17 for K 3p. A shell may have gaps between its marks, so its centre is a mean and needn't be a level. Weight in a distant band can pull a mark far out, and the centre too.", "The shares of the highest filled and the lowest empty state are means over any states that are degenerate with them. Those within 0.3 eV can differ, since a flatter band nearby can outweigh that state.", "The rest of the states lies in shells that aren't named, such as most elements' outer s, or in no orbital, as between the atoms. Most metals' empty p shells aren't projected on, so their neighbours' counts and shares take in part of that weight.", "The remaining notes are on the crystal's structure and ground state.", "In a wide-gap oxide of Ti, V, Nb, Ta, Mo or W, the gap in r²SCAN is typically 0 to 15% below the measured edge of absorption, by our tests."], "structure": {"cell": {"a": 7.675, "b": 12.818, "c": 10.601}, "sites": [["K", "8c", 0.1874, 0.133, 0.1969], ["Li", "8c", 0.0127, 0.1766, 0.9314], ["Mo", "8c", 0.0632, 0.6243, 0.8696], ["O", "8c", 0.0327, 0.005, 0.6681], ["O", "8c", 0.0659, 0.1944, 0.5192], ["O", "8c", 0.0809, 0.7027, 0.7324], ["O", "8c", 0.139, 0.6048, 0.447], ["O", "8c", 0.226, 0.1011, 0.9337], ["H", "8c", 0.1611, 0.5293, 0.4436], ["H", "8c", 0.2521, 0.6352, 0.4729]], "relaxed_in": "r²SCAN", "starting_structure": "a measured one from the Crystallography Open Database"}, "values": {"filled_shells": {"K 3p": {"electrons_per_atom": 6.0, "centre_eV": -10.71, "lower_mark_eV": -10.7, "upper_mark_eV": -10.6}, "Mo 4d": {"electrons_per_atom": 3.4, "centre_eV": -3.05, "lower_mark_eV": -3.7, "upper_mark_eV": -2.6}, "O 2p": {"electrons_per_atom": 4.9, "centre_eV": -1.6, "lower_mark_eV": -4.3, "upper_mark_eV": -0.2}, "H 1s": {"electrons_per_atom": 0.4, "centre_eV": -6.09, "lower_mark_eV": -6.6, "upper_mark_eV": -3.6}}, "shares_within_0.3_eV_of_the_valence_band_top_percent": {"O 2p": 98, "the rest": 2}, "shares_within_0.3_eV_of_the_conduction_band_bottom_percent": {"Mo 4d": 56, "O 2p": 37, "H 1s": 1, "the rest": 7}, "shares_of_the_highest_filled_state_percent": {"O 2p": 98, "the rest": 1}, "shares_of_the_lowest_empty_state_percent": {"Mo 4d": 54, "O 2p": 33, "H 1s": 2, "the rest": 11}}, "ground_state": {"method": "r²SCAN", "program": "our DFT code", "energy_above_hull_meV_per_atom": 0, "magnetic_order": "none"}, "notes_on_the_results": {"notes": ["The highest energy at which K 3p holds most of the states is −10.59 eV, and the next band begins 3.90 eV above that."]}, "run_times": {"this_property": ["Our DFT code, r²SCAN single point with density of states (80 atoms, 36 k-points, 240-point k-mesh for the density of states): 4.8 min on 16 vCPUs (AMD EPYC)."]}}